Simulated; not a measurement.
{"formula": "ZnInGaO4", "space_group": "R3m", "property": "point defect", "of": {"defect": "Re on Zn's site"}, "method": {"name": "HSE06 supercell at one k-point, with the atoms relaxed from where r²SCAN left them after a search in PBEsol, and corrected for its size", "program": "VASP 6.6.1, with our DFT code for the band gap and the permittivities, and pydefect 0.10.1 for the correction", "known_error": "Twelve levels of V to Ni in five semiconductors, none an oxide or halide, lay 0.2 eV too near the valence band on average and up to 0.75; those tests had no relaxation in the hybrid and no 4d or 5d guest. This method failed a later check on impurities of many sorts, though it would have passed without the cases in Ge. It missed 11 of 52 measured levels, and we allowed at most a fifth. With each missed one put at a band edge, it was off by 17% of the gap on average, and a guess of mid-gap by 24%. That leaves out 54 more, which it hadn't settled or hadn't been run for. Of the 33 in hosts other than Ge it missed 2, and was off by 9%, against that guess's 24%."}, "notes": ["Charges from +5 to −1 were calculated, in a supercell of 63 atoms whose images lie 9.9 Å apart. There, at one mean-value k-point, away from Γ, VASP relaxed 31 defect structures with PBEsol, and then, with r²SCAN, the best at each charge that the defect held. A relaxation stops, often at its first step in the second functional, once it is predicted to gain under 4 meV more in the first or 8 meV in the second, and that gain is counted. One that runs out of steps may have up to 50 meV left. The size correction (after Kumagai and Oba) uses a static permittivity of 9.4 to 13.0 by axis.", "Where Re has a partly filled d or f shell, its levels are less sure, since its starting structures and spins come from semilocal functionals, and a hybrid too can misplace such a shell.", "Each charge's spin was chosen at a k-point that splits degenerate levels, and in PBEsol unless another came close there, so a higher one may be the true one. Only the nearest neighbours are listed, so longer bonds may be left out.", "Spin–orbit coupling is left out, though it is strong in the 5d shell of Re, so any level or spin that involves that shell is less sure.", "The remaining notes are on the crystal's structure and ground state.", "The gap of an oxide of Zn, Cd, In or tetravalent Sn in r²SCAN is often half the real one."], "caution": "Some of these results are doubtful; see the notes after them.", "values": {"host_band_gap_eV": 3.03}, "structure": {"cell": {"a": 3.311, "c": 25.764}, "sites": [["Zn", "3a", 0, 0, 0], ["In", "3a", 0, 0, 0.2157], ["Ga", "3a", 0, 0, 0.4316], ["O", "3a", 0, 0, 0.0977], ["O", "3a", 0, 0, 0.3553], ["O", "3a", 0, 0, 0.5074], ["O", "3a", 0, 0, 0.9235]], "relaxed_in": "r²SCAN", "starting_structure": "a calculated one from the Materials Project"}, "ground_state": {"method": "r²SCAN", "program": "our DFT code", "energy_above_hull_meV_per_atom": 22, "magnetic_order": "none"}, "notes_on_the_results": {"notes": ["VASP then relaxed the perfect cell and six of the defect's structures in HSE06, on the same lattice. The perfect cell's atoms moved by up to 0.02 Å, which gained 0.02 eV, and the defect's structures were given the same moves beforehand. The valence-band top is the perfect cell's highest level, moved by r²SCAN's step from its k-point to the true top. The gap of 3.03 eV is HSE06's by our DFT code on r²SCAN's structure, plus the 0.02 eV by which relaxing widened it at the cell's k-point.", "With r²SCAN, VASP also ran the states that are stable or nearly so in a larger supercell, of 175 atoms whose images lie 12.8 Å apart, but not every run there finished and came to rest. So they all keep the first cell's energies.", "As the Fermi level rises through the gap, the defect's charge seems to go from +4 to +3, then +2, then +1, then 0. (+4/+3) lies 0.74 eV above the valence-band top and 2.29 eV below the conduction-band bottom. (+3/+2) lies 2.29 eV above the valence-band top and 0.73 eV below the conduction-band bottom. (+2/+1) isn't settled: at a charge of +1, a further electron may well be held like the one before it, but this method can't show by how much. (+1/0) isn't settled: at a charge of +1, a further electron may well be held like the one before it, but this method can't show by how much. It isn't known whether the defect can turn negative.", "Counting from the valence-band top, the study from r²SCAN's energies, in HSE06's gap of 3.01 eV on r²SCAN's structure, has (+5/+4) at 0.18 eV; (+4/+3) at 0.91 eV; (+3/+2) at 2.45 eV; (+2/+1) not settled; (+1/0) not settled. Not all of that study's levels are settled.", "At a charge of +3, with two unpaired electrons and 81% of the atoms' spin on one Re, it has 5 O at 1.85 to 2.15 Å, where Zn had 4 O at 1.99 Å. At a charge of +2, with one unpaired electron and 85% of the atoms' spin on one Re, it has 5 O at 1.88 to 2.14 Å, where Zn had 4 O at 1.99 Å. At a charge of +4, with one unpaired electron and 76% of the atoms' spin on one Re, it has 4 O at 1.76 to 1.84 Å, where Zn had 4 O at 1.99 Å.", "In HSE06 some of the charge is in a band at a charge of +1, so that state is left out.", "At a charge of +1 the run of a structure that isn't among the stable ones in r²SCAN didn't finish soundly, and is left out.", "The defect's own relaxation in HSE06 gained 0.08 eV at +5, 0.05 eV at +4, 0.04 eV at +3 and 0.02 eV at +2.", "At a charge of +4 the defect can capture an electron from the conduction-band bottom, which frees 2.29 eV. The atoms then move, by 3.1 amu^½ Å in mass-weighted distance, and give 0.94 eV to phonons, so the emission peaks at 1.34 eV. Of that relaxation, 0.19 eV is the correction for the cell's size, mostly for the ions' polarisation beyond it. The motion and its forces are only those within the cell. By the forces that set off that motion, the phonons' mean energy is 84 meV, and so the Huang–Rhys factor is 11. That makes the band 0.66 eV wide at half its height in the cold, and 0.69 eV at 300 K. The two states' parabolas cross 0.48 eV up, which is the classical barrier to capture without light. Any error in HSE06's gap passes into these energies. Stiff modes rule the phonons' mean energy, so the Huang–Rhys factor is a lower bound. This isn't the light of a transition within Re's own d or f shells, which wasn't calculated. In our one test, HSE06 put the emission of C in GaN 0.6 eV too low.", "These further numbers aren't settled. A state at a charge of +1 isn't counted, since some of the charge is in a band. If it is counted, then by HSE06's own states, at +5, +4, +3, +2 and +1, (+2/+1) lies 0.24 eV inside the conduction band. The energy of so spread an electron depends on the cell. At its one k-point, the perfect crystal's lowest empty level lies 0.98 eV above the conduction-band bottom, and the electron gains up to 0.18 eV by exchange with itself.", "HSE06 often makes so wide a gap too narrow, by a few tenths of an eV or, in the widest, by over 2 eV, so levels may lie further from one edge or both than is given, and one just inside the true gap may be missed.", "This defect has no settled list of stable charges in HSE06, so the functionals aren't compared on those, or on whether it has donor or acceptor levels. Of the levels that can be compared, (+4/+3) differs most: r²SCAN and HSE06 put it 30% and 24% of the way up their gaps, and differ by 6% of the gap. Levels that aren't settled in r²SCAN or HSE06 are left out of this comparison, and the functionals may differ more on those. These results aren't independent: the hybrid starts from r²SCAN's structures and spins and tries no other charge, and r²SCAN takes HSE06's band edges. The defect wasn't calculated in DD-RSH-CAM.", "Across a series of dopants on Zn's site in this crystal, r²SCAN, HSE06 and DD-RSH-CAM mostly agree on the trend of the levels that all three give as values. Among 15 dopants, 74 pairs of those levels have the same charges and lie at least 5% of the gap apart in some functional, and all three put 62 of these pairs in the same order. That leaves out any level that one of them doesn't settle, on which they may agree less. On whether a dopant can turn positive, negative, both or neither anywhere in the gap, they agree for 13 of the 15 whose stable charges all three give."]}, "run_times": {"this_property": ["Our DFT code, r²SCAN single point (7 atoms, 121 k-points): 4 s on 4 vCPUs (AMD EPYC).", "Our DFT code, HSE06 single point with band energies (7 atoms, 121 k-points, bands at 3 k-points): 31 s on 16 vCPUs (AMD EPYC).", "Our DFT code, r²SCAN single point with band energies (7 atoms, 432 k-points, bands at 4 k-points): 5 s on 4 vCPUs (AMD EPYC).", "Our DFT code, r²SCAN DFPT Γ-point phonons, permittivity and Born charges with their ground state (7 atoms, 256 k-points, further k-points of its own for the field's response): 15 s on 16 vCPUs (AMD EPYC).", "pydefect, finite-size charge corrections, 45 runs: 1 to 3 s each on 4 vCPUs, summing to 92 s.", "Its runs, timed or not, include those on the perfect crystal, and the semilocal search for the defect's structures."]}}